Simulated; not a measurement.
{"formula": "Ca2MgNi4As3", "space_group": "P-4m2", "property": "electric field gradients and quadrupole couplings", "method": {"name": "r²SCAN", "program": "our DFT code", "known_error": "In our tests on 74 crystals, 83 quadrupole couplings of various elements lay typically 10% from the measured ones, and within 25% four times in five, though small ones can be far off."}, "notes": ["The gradients are for atoms at rest. Vzz is the tensor's principal value of largest size. A coupling is the size of eQVzz/h, for the isotope's tabulated quadrupole moment Q (Stone, IAEA, INDC(NDS)-0833, 2021). A site's number counts its element's sites in the structure's order."], "caution": "Some of these results are doubtful; see the notes after them.", "values": {"sites": {"Ca": {"Vzz_1e21_V_per_m2": 1.24, "asymmetry": 0.75, "isotope": "43Ca", "quadrupole_coupling_size_MHz": 1.22, "highest_NQR_line_MHz": 0.246}, "Mg": {"Vzz_1e21_V_per_m2": -0.1, "asymmetry": 0.0, "isotope": "25Mg", "quadrupole_coupling_size_MHz": 0.505, "highest_NQR_line_MHz": 0.151}, "Ni1": {"Vzz_1e21_V_per_m2": 0.75, "asymmetry": 0.0, "isotope": "61Ni", "quadrupole_coupling_size_MHz": 2.93, "highest_NQR_line_MHz": 1.46}, "Ni2": {"Vzz_1e21_V_per_m2": 1.11, "asymmetry": 0.0, "isotope": "61Ni", "quadrupole_coupling_size_MHz": 4.36, "highest_NQR_line_MHz": 2.18}, "Ni3": {"Vzz_1e21_V_per_m2": 5.19, "asymmetry": 0.32, "isotope": "61Ni", "quadrupole_coupling_size_MHz": 20.3, "highest_NQR_line_MHz": 10.3}, "As1": {"Vzz_1e21_V_per_m2": 0.99, "asymmetry": 0.0, "Vzz_axis": "along c", "isotope": "75As", "quadrupole_coupling_size_MHz": 7.42, "highest_NQR_line_MHz": 3.71}, "As2": {"Vzz_1e21_V_per_m2": -1.23, "asymmetry": 0.24, "Vzz_axis": "along c (towards a neighbouring Ni)", "isotope": "75As", "quadrupole_coupling_size_MHz": 9.27, "highest_NQR_line_MHz": 4.68}}}, "structure": {"cell": {"a": 4.024, "c": 10.045}, "sites": [["Ca", "2g", 0, 0.5, 0.2615], ["Mg", "1a", 0, 0, 0], ["Ni", "1c", 0.5, 0.5, 0.5], ["Ni", "1d", 0, 0, 0.5], ["Ni", "2g", 0, 0.5, 0.8572], ["As", "1b", 0.5, 0.5, 0], ["As", "2g", 0, 0.5, 0.6286]], "relaxed_in": "r²SCAN", "starting_structure": "a calculated one from the Alexandria database"}, "ground_state": {"method": "r²SCAN", "program": "our DFT code", "energy_above_hull_meV_per_atom": 94, "magnetic_order": "none"}, "notes_on_the_results": {"notes": ["By Löwdin's projections, As1's p orbital along the axis of Vzz holds 1.37 electrons, and the two across it 1.45 each on average; As2's p orbital along the axis of Vzz holds 1.32 electrons, and the two across it 1.34 each on average. These counts move charge from anions to cations, so they compare only between sites with like neighbours, and to about 0.03 electron. In our tests an imbalance of under 0.2 electron followed the gradient poorly.", "The gradient at Ni1, Ni2 and Ni3 is less sure than the known error says. In our repeats of gradients over 0.3 × 10²¹ V/m² that passed our other checks, our DFT code's and VASP's sizes differed by over a quarter at 17 of 48 sites of Ni and 12 of 44 of Ir, against 4% of all others.", "At Ca, Mg, Ni1, Ni2 and Ni3, a coarser mesh of k-points may change the gradient by up to a quarter, or by 0.04 × 10²¹ V/m² where it is small."]}, "run_times": {"this_property": ["Our DFT code, r²SCAN single point with electric field gradients (10 atoms, 2,400 k-points): 35 s on 16 vCPUs (AMD EPYC).", "Our DFT code, r²SCAN single point with electric field gradients (10 atoms, 1,152 k-points): 78 s on 4 vCPUs (AMD EPYC).", "Our DFT code, r²SCAN single point (10 atoms, 576 k-points): 63 s on 4 vCPUs (AMD EPYC).", "Together these used 19 vCPU-minutes."]}}